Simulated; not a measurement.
{"formula": "LaAg2BiO2S2", "space_group": "P4mm", "property": "piezoelectric response", "method": {"name": "r²SCAN, from the Berry phases and stresses of strained cells, the Born charges and the vibrations at Γ, at 0 K", "program": "dft", "known_error": "In our tests of r²SCAN on three crystals like wurtzite, d₃₃ was 2 to 20% from the measured one, and a soft crystal's coefficients, or those whose electrons' and atoms' parts largely cancel, can be much further off."}, "notes": ["The coefficients are the independent ones of one domain, in Voigt's notation, with x along a and y in the plane of a and b. e is for a held strain, and d for a free crystal. Both change sign in the inverted crystal.", "The values leave out spin–orbit coupling.", "The remaining notes are on the crystal's structure and ground state.", "r²SCAN puts Cu's and Ag's filled d levels too high, so such a compound's gap is typically 0.6 to 1.1 eV too narrow, and can close.", "With spin–orbit coupling a gap in r²SCAN is usually too narrow, so it needn't be nearer the real one than the gap without."], "values": {"largest_longitudinal_e_C_per_m2": null, "largest_longitudinal_d_pC_per_N": null, "largest_shear_d_pC_per_N": null, "size_of_hydrostatic_d_pC_per_N": null, "largest_longitudinal_g_mV_m_per_N": null, "largest_thickness_coupling_k2_percent": null, "largest_shear_thickness_coupling_k2_percent": null, "largest_clamped_film_e31f_C_per_m2": null, "largest_harvesting_figure_GPa": null, "e_C_per_m2": null, "d_pC_per_N": null}, "structure": {"cell": {"a": 4.009, "c": 9.15}, "sites": [["Ag", "2c", 0.5, 0, 0], ["La", "1a", 0, 0, 0.3606], ["Bi", "1b", 0.5, 0.5, 0.6311], ["O", "2c", 0.5, 0, 0.5055], ["S", "1a", 0, 0, 0.8138], ["S", "1b", 0.5, 0.5, 0.2036]], "relaxed_in": "r²SCAN", "starting_structure": "a calculated one from the Open Quantum Materials Database"}, "ground_state": {"method": "r²SCAN", "program": "dft", "energy_above_hull_meV_per_atom": 48, "magnetic_order": "none"}, "notes_on_the_results": {"notes": ["No reliable coefficients were found. With the atoms free, the lowest eigenvalue of the elastic constants, which counts a shear's constant twice, is −10.2 GPa. That rests on the vibration at 49 cm⁻¹, a small error in which would change it greatly, so the calculation can't tell whether the crystal is mechanically stable. The lowest eigenvalue belongs to the strain ε₄, with x along a and y in the plane of a and b. What the strained cells gave in r²SCAN follows. Those numbers are for a cell that is held in this shape, and don't count as results. Elastic constants, with the atoms free and no field: C₁₁ = 152, C₁₂ = 65.0, C₁₃ = 53.6, C₃₃ = 98.6, C₄₄ = −5.1 and C₆₆ = 49.7 GPa. Piezoelectric stress coefficients, with x along a and y in the plane of a and b: e₁₅ = −6.28, e₃₁ = −0.17 and e₃₃ = −0.24 C/m²."]}, "run_times": {"this_property": ["r²SCAN DFPT Γ-point phonons, permittivity and Born charges with their ground state (8 atoms, 144 k-points, further k-points of its own for the field's response): 69 s on 16 vCPUs (Intel Xeon).", "r²SCAN DFPT Γ-point phonons with their ground state (8 atoms, 576 k-points): 70 s on 16 vCPUs (Intel Xeon).", "r²SCAN single point with Berry-phase polarisation, 5 runs (8 atoms, 256 k-points): 10 to 23 s each on 4 vCPUs, summing to 89 s.", "Together these used 43 vCPU-minutes."]}}